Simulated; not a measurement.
{"series": "Selective deposition: HfCpCl₃ [trichloro(cyclopentadienyl)hafnium], after each inhibitor, on two surfaces. The first is bare Cu(111), and the second is amorphous SiO₂ with 4.1 OH per nm²", "what_changes": "the inhibitor", "about": "These values are gathered from the members' own records, and the series may have further members that aren't given here. A pair of members is compared in the methods that have both. The methods disagree on it if two put it in opposite orders, each by more than any stated margin, and it's otherwise too close to tell if one is within that margin. Signs are counted likewise. A percentage is null where the mean size is within the margin. Agreement between methods doesn't show that they're right.", "quantities": [{"quantity": "the inhibitor's binding energy on the first clean surface less that on the second, in eV, which is negative where the first binds it more strongly", "methods_and_checks": ["Plane-wave PAW DFT, on periodic slabs. Learned potentials quenched any glass and proposed the poses and paths, and r²SCAN+rVV10 refined the lowest, so it gives the structures, bond lengths and charges. The other functionals' energies are single points on those structures, with hybrids only where the slab has a gap. A lower pose or path may exist, and only a few sorts of first reaction were searched. This method's transition states missed our check against measurements: r²SCAN+rVV10 put 18 of 19, mostly of small molecules on silicon and metals, lower against the gas than experiments do, and was off by 0.38 eV on average (76% of their mean size, or 3.7 decades in a rate at 250 °C), and rev-vdW-DF2 by 0.30 eV (59%). A second check judged r²SCAN+rVV10's mean errors by pass marks that we fixed beforehand. Its measurements are mostly of small molecules, and its desorptions mostly of weakly bound ones, near 200 K. The 55 free-energy barriers to desorption from metals were 22% off, mostly too high, which passes, but is no better than guessing one value for all (rev-vdW-DF2 was 30% off, mostly too low, and misses). Without Au and Ag r²SCAN+rVV10's error is 32%, which would miss. The 31 on bare oxides and graphite were 18% off, which passes (rev-vdW-DF2 was 29% off, and misses). The 20 prefactors of desorption were 1.5 decades off, mostly too high, which only just passes, but is no better than guessing one value for all. The 16 free-energy barriers to a first reaction on metals were 26% off, mostly too low, which misses (rev-vdW-DF2 was 26% off, mostly too low, and misses). The 14 free-energy barriers to a layer's decomposition on metals were 51% off, mostly too high, which misses, and is no better than guessing one value for all (rev-vdW-DF2 was 50% off, and misses). The worst was four times too high, in a perfect layer that left its fragments no free site, and 3 more layers gave no value. The 10 chances that a precursor reacts at a collision were 4.2 decades off, too high in 8, which misses, and is no better than guessing one value for all (rev-vdW-DF2 was 4.0 decades off, too high in 8, and misses). About half of those references are our estimates from the dose that saturates a face, whereas the calculation is for its best site. The 12 chances that H₂ or CH₄ reacts at a collision with a metal were 1.6 decades off, too high in 12, which passes (rev-vdW-DF2 was 1.0 decades off, too high in 10, and passes). The 43 full layers' densities were 27% off, which misses. On metals the outcome was right for 42 of 43 molecules that react on heating, and 18 of 27 that leave whole, which misses. Another 5 of its slowest cases hadn't ended. No rate was checked for a precursor of Mo, Ru or Hf, on a native oxide, or for any precursor on a layer. These are calculated steps on ideal slabs, and no forecast of whether or where a film grows, even where the methods agree. A rule that we built on such steps called 22 of 50 published cases of selective deposition rightly (44%), where always saying “no selectivity” gets 25."], "members": [{"member": "AcOH [acetic acid]", "r²SCAN+rVV10": 0.43, "rev-vdW-DF2": 0.58, "optB88-vdW": 0.66}, {"member": "BuSH [butanethiol]", "r²SCAN+rVV10": -0.2, "rev-vdW-DF2": -0.01, "optB88-vdW": 0.15}, {"member": "Hacac [acetylacetone (enol)]", "r²SCAN+rVV10": 0.34, "rev-vdW-DF2": 0.53, "optB88-vdW": 0.63}, {"member": "SiMe₂(NMe₂)₂ [bis(dimethylamino)dimethylsilane]", "r²SCAN+rVV10": 0.14, "rev-vdW-DF2": 0.46, "optB88-vdW": 0.51}, {"member": "SiMe₃(NMe₂) [(dimethylamino)trimethylsilane]", "r²SCAN+rVV10": 0.15, "rev-vdW-DF2": 0.4, "optB88-vdW": 0.49}, {"member": "aniline", "r²SCAN+rVV10": -0.05, "rev-vdW-DF2": 0.17, "optB88-vdW": 0.34}], "agreement": {"margin": 0.05, "all methods": {"on_each_member's_sign": {"agree": 4, "disagree": 1, "too_close_to_tell": 1}, "on_each_pair's_order": {"agree": 13, "disagree": 0, "too_close_to_tell": 2}}, "rev-vdW-DF2 against r²SCAN+rVV10": {"on_each_member's_sign": {"agree": 4, "disagree": 0, "too_close_to_tell": 2}, "on_each_pair's_order": {"agree": 13, "disagree": 0, "too_close_to_tell": 2}, "mean_difference": 0.22, "mean_absolute_difference_as_percent_of_the_mean_size": 100.8, "mean_absolute_difference_in_changes_between_members_as_percent_of_their_mean_size": 24.5}, "optB88-vdW against r²SCAN+rVV10": {"on_each_member's_sign": {"agree": 4, "disagree": 1, "too_close_to_tell": 1}, "on_each_pair's_order": {"agree": 13, "disagree": 0, "too_close_to_tell": 2}, "mean_difference": 0.328, "mean_absolute_difference_as_percent_of_the_mean_size": 150.4, "mean_absolute_difference_in_changes_between_members_as_percent_of_their_mean_size": 24.2}}}]}